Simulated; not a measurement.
{"material": "amorphous As₁₉Ge₆Se₇₅", "nominal_atomic_percent": {"As": 19.0, "Ge": 6.0, "Se": 75.0}, "how_its_cells_were_made": "A learned potential (a NEP) cooled 6 melts of about 100 atoms (starting temperature 1200 K) at 0.7 K/ps, under 0.3 GPa, and another, PET-MAD, annealed them. VASP, in r²SCAN+rVV10 without spin, then relaxed each glass's atoms and volume at 0 K. The melts were cooled under a load, which was chosen to bring six trial glasses near their measured densities. So fast a quench leaves more disorder than a real glass has, and the composition may really crystallise or unmix.", "cell": "Number 3 of 6. One cell's values scatter about the glass's.", "atoms_in_the_cell": {"As": 18, "Ge": 6, "Se": 73}, "structure": {"method": "A learned potential's quench, last relaxed in r²SCAN+rVV10 by our DFT code.", "cubic_cell_side_angstrom": 14.185, "positions_angstrom": {"As": [[13.86, 9.17, 13.13], [8.53, 11.73, 2.74], [7.14, 6.34, 8.34], [3.66, 4.62, 2.51], [6.09, 9.65, 8.97], [9.97, 3.11, 11.85], [0.06, 13.83, 8.59], [9.84, 0.57, 6.06], [10.81, 4.46, 4.83], [11.74, 10.51, 1.43], [7.39, 12.09, 7.65], [2.07, 2.2, 9.48], [3.57, 3.0, 5.58], [4.86, 13.18, 13.98], [11.28, 10.56, 4.83], [0.63, 2.78, 0.38], [7.36, 8.77, 11.91], [8.43, 7.17, 5.0]], "Ge": [[10.73, 2.36, 8.58], [13.16, 10.53, 9.36], [1.64, 11.77, 0.75], [7.06, 1.2, 12.65], [3.58, 6.61, 13.92], [2.92, 5.47, 7.97]], "Se": [[1.15, 1.43, 12.69], [8.96, 7.8, 8.96], [9.82, 10.91, 9.92], [13.88, 13.19, 0.45], [11.24, 1.34, 10.64], [4.97, 13.56, 5.37], [8.88, 10.27, 4.63], [2.34, 7.02, 11.87], [8.58, 1.79, 7.7], [4.42, 2.58, 9.01], [0.95, 12.77, 10.6], [11.75, 11.65, 10.97], [11.77, 5.4, 0.43], [9.62, 5.39, 14.0], [6.93, 7.69, 14.02], [4.52, 12.69, 9.73], [0.12, 6.25, 4.55], [4.04, 3.14, 0.64], [9.03, 7.14, 11.22], [2.6, 8.52, 6.04], [8.3, 13.38, 13.12], [6.47, 7.32, 3.54], [4.39, 4.8, 9.75], [11.8, 8.39, 14.01], [2.01, 6.02, 1.41], [6.0, 8.12, 7.12], [1.24, 10.5, 10.06], [0.97, 14.12, 5.17], [0.29, 0.82, 1.82], [3.14, 11.79, 13.09], [5.6, 9.45, 4.03], [0.95, 9.52, 0.98], [4.77, 0.77, 12.29], [7.91, 5.21, 6.34], [9.4, 10.4, 0.93], [9.28, 1.62, 3.91], [7.64, 2.35, 0.48], [11.63, 12.38, 3.34], [12.26, 3.63, 3.05], [11.99, 1.59, 6.72], [4.1, 5.31, 5.94], [0.5, 8.55, 4.94], [13.57, 6.74, 9.11], [2.31, 7.78, 8.25], [12.39, 8.59, 8.24], [2.09, 3.34, 11.6], [5.1, 0.72, 3.48], [10.48, 4.73, 8.75], [1.13, 3.86, 8.01], [13.17, 12.01, 7.47], [2.06, 3.26, 3.66], [6.59, 13.81, 9.11], [12.77, 3.5, 13.39], [6.51, 11.84, 12.88], [11.98, 8.89, 3.2], [2.1, 13.92, 7.23], [2.91, 12.11, 2.73], [11.42, 1.38, 3.04], [12.53, 5.69, 6.03], [5.31, 8.17, 10.75], [6.26, 10.86, 2.28], [5.31, 4.92, 13.88], [5.71, 2.78, 4.44], [12.03, 5.5, 10.37], [9.81, 1.81, 13.95], [9.8, 12.23, 7.89], [0.2, 6.86, 12.78], [4.8, 8.56, 0.33], [4.24, 11.0, 8.14], [7.73, 2.79, 11.01], [1.14, 11.97, 4.27], [9.63, 5.92, 3.33], [7.35, 13.24, 5.5]]}}, "density": {"method": "The volume that VASP's r²SCAN+rVV10 gave after the learned potential's quench.", "known_error": "It was about 4% under the measured density in 32 chalcogenide glasses and films.", "g_per_cm3": 4.39}, "thermal_conductivity": {"method": "Calculated by the harmonic theory of Allen and Feldman, in r²SCAN+rVV10 without spin, by our plane-wave PAW DFT code. That relaxed the cell's atoms again at its volume, to 0.003 eV/Å, and found its force constants by perturbation theory, at 300 eV and Γ. They were interpolated to 4×4×4 wavevectors. The long-ranged forces of the Born charges are left out in this cell, where the filled and empty levels at that k-point, which may be a defect's, lie within 0.5 eV, and the levels there are smeared by 0.05 eV. A mode's diffusivity sums its couplings to the others by the heat flux, and we gave that sum's delta function a Gaussian's standard deviation of 0.38 meV, which is four spacings of the lower half of the modes. The modes have Bose–Einstein statistics, and the structure is frozen at every temperature. Anharmonicity, the long free paths of sound waves, any electrons' heat and a film's interfaces are left out.", "known_error": "It usually reads low, and it failed its check on changes. For about 35 chalcogenide glasses and films at room temperature, it gave a median of about 0.75 of the measured value, and 0.6 to 1.15 for eight in ten. Most bulk selenides read about 0.7, as did Ge₂Sb₂Te₅, the best-measured film, while one laboratory's films and two Te-rich glasses mostly read high. It followed the changes among bulk Ge–Ga–Se glasses, but among like tellurides it did worse than assuming none. Other temperatures are unchecked, and many such glasses soften or crystallise below 600 K.", "cautions": ["Some of these results are doubtful; see the notes after them."], "at_300_k_w_per_m_k": 0.145, "along_x_y_and_z_at_300_k_w_per_m_k": [0.149, 0.144, 0.141], "by_temperature_w_per_m_k": {"100 K": 0.133, "150 K": 0.14, "200 K": 0.142, "250 K": 0.144, "300 K": 0.145, "400 K": 0.146, "500 K": 0.146, "600 K": 0.146}, "notes_on_the_results": {"cautions": ["In this cell, some interpolated modes away from Γ are imaginary, and are left out."]}}, "run_times": ["r²SCAN+rVV10 relaxation, perturbation theory and Allen–Feldman sums in our DFT code (97 atoms): 898 s on 16 vCPUs (AMD EPYC)."]}